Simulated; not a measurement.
{"formula": "FeNi2RhN", "space_group": "P4/mmm", "property": "optical response and colour of a metal", "method": {"name": "r²SCAN", "program": "dft", "known_error": "In our tests on 21 metals, its reflectance near 633 nm missed the measured one by 4 percentage points in the median, but by 19 to 28 in copper, TiN and AuAl₂, and in an earlier test by 38 in VN."}, "notes": ["The spectrum is that of independent particles, without local fields or spin–orbit coupling. The free electrons' damping isn't calculated, but taken as 0.1 eV. The transitions between bands are smeared by 0.1 eV, and their lifetimes, which would smooth peaks and dips, are left out.", "A reflectance is a flat surface's at normal incidence, and the colour is that of its mirror reflection in daylight. They and ε are means over polarisations. The film is free-standing and has that mean ε, and the sunlight is AM1.5G. The sphere is far smaller than the wavelength, and a value for a range is a mean over photon energy.", "These are the figures of the magnetic order that is given, and can change much with that order. The plasma energy and colour can be far off if the moments are false.", "The lowest plasmon is taken as the first energy at which ε₁ rises through zero with an ε₂ under 2, or under 5 if that zero is sharp.", "The remaining notes are on the crystal's structure and ground state.", "r²SCAN can give a metal moments that are too large, or that the real one lacks, and can choose the wrong order."], "caution": "The crystal's structure or ground state is in some doubt; see the notes after the results.", "structure": {"cell": {"a": 3.749, "c": 3.858}, "sites": [["Fe", "1a", 0, 0, 0], ["Ni", "2e", 0, 0.5, 0.5], ["Rh", "1c", 0.5, 0.5, 0], ["N", "1b", 0, 0, 0.5]], "relaxed_in": "r²SCAN", "starting_structure": "a calculated one from the Alexandria database"}, "values": {"unscreened_plasma_energy_of_free_electrons_eV": 4.47, "least_unscreened_plasma_energy_over_polarisations_eV": 4.32, "polarisation_of_plasmon_and_onset": "none, as they are those of the mean ε", "lowest_plasmon_eV": null, "interband_onset_eV": null, "reflectance_percent": {"450 nm": 47, "550 nm": 51, "633 nm": 54, "650 nm": 54}, "permittivity_at_633_nm": {"ε1": -1.8, "ε2": 18}, "interband_ε2": {"0.5 eV": 55, "0.75 eV": 37, "1 eV": 33, "1.25 eV": 30, "1.5 eV": 22, "2 eV": 17, "3 eV": 14, "5 eV": 7.5}, "plasmonic_quality_−ε1/ε2_at_633_nm": 0.1, "colour_CIELAB": {"L*": 77, "a*": 1, "b*": 4, "C*": 4}, "sunlight_absorbed_by_an_opaque_piece_percent": 42, "daylight_through_a_10_nm_film_percent": 27, "width_of_hyperbolic_range_eV": 0.0, "absorption_of_a_small_sphere_in_water_um2_per_um3": {"400 to 700 nm": 16, "700 to 1350 nm": 5.7}, "mean_interband_ε2_from_800_to_2500_nm": 34}, "ground_state": {"method": "r²SCAN", "program": "dft", "energy_above_hull_meV_per_atom": 59, "magnetic_order": "ferromagnetic"}, "notes_on_the_results": {"notes": ["The free electrons' plasma energy is 4.47 eV (4.5 across c and 4.3 along c). The mean ε₁ first rises through zero at 2.55 eV, but with an ε₂ of 14 that is too damped to count as a plasmon. The mean ε has no plasmon up to 24 eV.", "The mean ε₂ of the transitions between bands is already over 1 at 0.3 eV, the lowest energy that is looked at, so no onset is given.", "At 633 nm, depending on the polarisation, it reflects 55% across c and 51% along c, a contrast of 4 points.", "The absorption of a small sphere of it in water has no strong, clear peak between 0.5 and 5 eV, but rises to 69 μm² per μm³ by 5 eV. The sphere's plasmon needs ε₁ near −3.5 and a small ε₂.", "From 2.77 eV to 3.58 eV, ε₁ is negative for one polarisation and positive for another, and that is the widest of several such stretches. But to count as hyperbolic it has to be larger in size than ε₂ in both, and no such range is 0.05 eV wide. Within that stretch it comes nearest at 2.94 eV, where ε is −1.5 + 15i across c and 1.3 + 13i along c.", "The remaining notes are on the crystal's structure and ground state.", "The ground state leaves out spin–orbit coupling, which is strong on Rh, and can change or remove the moments, and with them the order and any gap."]}, "run_times": {"this_property": ["r²SCAN single point with independent-particle optics (5 atoms, 1,568 k-points, 392-point k-mesh for the optics, 79 bands, k·p interpolation between the k-points, spin-polarised): 78 s on 4 vCPUs (Intel Xeon)."]}}